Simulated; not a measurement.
{"formula": "Ti4ZnGaC2", "space_group": "P-6m2", "property": "orbital make-up of the electronic states", "method": {"name": "r²SCAN, with Löwdin's projections of the states", "program": "our DFT code", "known_error": "In our tests on 61 crystals, our DFT code and VASP agreed within 0.05 eV on a centre and 1 point on a share nine times in ten, but another choice of orbitals often changes a share by 10 to 60% of itself, and typically moves a centre by 0.1 eV, or by 0.3 for an early metal's d and 0.7 for a metal's p."}, "notes": ["Our DFT code projects the states on free atoms' orbitals, made orthogonal by Löwdin's method, and our own script averages over energy, so counts and shares are approximate.", "A shell's centre is the mean energy of the middle 80% of its filled states, over all its element's atoms, and its marks are the means around their 10% and 90% points. Its count includes its share of the bonds, so a formally empty shell has one too.", "In our tests against measurement (in arXiv:1505.05245 and arXiv:2007.11150), r²SCAN put the d states of Zn and Cd 1.6 to 3.2 eV too high.", "Energies are from the Fermi level, and states are counted down to −17 eV. A shell may have gaps between its marks, so its centre is a mean and needn't be a level. Weight in a distant band can pull a mark far out, and the centre too.", "Densities of states are of both spins, and are converged to about 5%, except beside narrow peaks and in dips. Those at the Fermi level are averaged over about 0.1 eV, so beside a steep edge they take in its tail.", "The rest of the states lies in shells that aren't named, such as most elements' outer s, or in no orbital, as between the atoms. Most metals' empty p shells aren't projected on, so their neighbours' counts and shares take in part of that weight."], "structure": {"cell": {"a": 3.055, "c": 13.507}, "sites": [["Ti", "2g", 0, 0, 0.3371], ["Ti", "2h", "1/3", "2/3", 0.1669], ["Zn", "1a", 0, 0, 0], ["Ga", "1d", "1/3", "2/3", 0.5], ["C", "2i", "2/3", "1/3", 0.252]], "relaxed_in": "r²SCAN", "starting_structure": "a calculated one from the Open Quantum Materials Database"}, "values": {"filled_shells": {"Ti 3d": {"electrons_per_atom": 2.8, "centre_eV": -2.15, "lower_mark_eV": null, "upper_mark_eV": -0.3}, "Zn 3d": {"electrons_per_atom": 10.0, "centre_eV": -6.8, "lower_mark_eV": -7.0, "upper_mark_eV": -6.6}, "Ga 4s": {"electrons_per_atom": 1.2, "centre_eV": -5.81, "lower_mark_eV": -8.6, "upper_mark_eV": -2.5}, "Ga 4p": {"electrons_per_atom": 2.3, "centre_eV": -2.46, "lower_mark_eV": null, "upper_mark_eV": -0.7}, "C 2p": {"electrons_per_atom": 3.4, "centre_eV": -3.4, "lower_mark_eV": -4.8, "upper_mark_eV": -2.3}}, "states_at_the_fermi_level_per_eV_per_atom": 0.45, "mean_states_per_eV_per_atom_in_ranges_from_the_fermi_level": {"−1.5 to 0 eV": 0.66, "−0.3 to 0 eV": 0.63, "0 to 0.3 eV": 0.43, "0 to 1.5 eV": 0.47}, "shares_at_the_fermi_level_percent": {"Ti 3d": 79, "Ga 4p": 5, "C 2p": 3, "Ga 4s": 1, "the rest": 12}, "states_at_the_fermi_level_per_eV_per_atom_of_its_element": {"Ti 3d": 0.72, "Zn 3d": 0.016, "Ga 4s": 0.025, "Ga 4p": 0.17, "C 2p": 0.058}}, "ground_state": {"method": "r²SCAN", "program": "our DFT code", "energy_above_hull_meV_per_atom": 39, "magnetic_order": "none"}, "notes_on_the_results": {"notes": ["Part of Ti 3d lies far down, among the s bands, which pull its lower mark down to −6.3 eV, so that isn't given as a value.", "Part of Ga 4p lies far down, among the s bands, which pull its lower mark down to −7.0 eV, so that isn't given as a value.", "Within 1.5 eV of the Fermi level the density of states, per eV and atom and averaged over about 0.1 eV, is highest (0.92) at −0.80 eV. It stays above half of that from −1.48 to −0.03 eV. Within 1.5 eV of the Fermi level it is lowest (0.35) at +0.35 eV."]}, "run_times": {"this_property": ["Our DFT code, r²SCAN single point with density of states (8 atoms, 507 k-points, 3,125-point k-mesh for the density of states): 43 s on 4 vCPUs (AMD EPYC)."]}}